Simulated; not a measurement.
{"formula": "Ce2O3", "space_group": "P-3m1", "property": "the gap in a hybrid made for molecules, with unscreened exchange at long range", "method": {"name": "a long-range corrected hybrid, starting from the crystal as relaxed in r²SCAN+U (U = 1 eV on Ce)", "program": "dft", "settings": {"hybrid": "LC-wPBE"}, "run_in": "LC-ωPBE", "as_run": ["The DFT code calculated the crystal as relaxed in r²SCAN+U, with no atom moved and in its magnetic order, in LC-ωPBE, which has no exact exchange at short range and 100% at long range, on PBE."], "in_general": "CAM-B3LYP (Yanai et al., 2004) and LC-ωPBE (Vydrov and Scuseria, 2006) lack a crystal's screening. Spin–orbit coupling and zero-point motion are left out. Allowing for those, in our tests CAM-B3LYP's gaps were 1 to 3 eV too wide in semiconductors and main-group oxides, and LC-ωPBE's 4 to 5, reaching 5 and 7 with partly filled d shells. CAM-B3LYP was within about 1 eV in alkali halides and alkaline-earth fluorides. The DFT code gives the levels and the moments. Our own scripts find the band edges, taking levels between the k-mesh's points from a like hybrid of shorter range.", "caveats": ["A structure of 1926 has it in P321. This is the accepted one, in P-3m1."]}, "notes": ["The DFT code calculated the crystal as relaxed in r²SCAN+U, with no atom moved and in its magnetic order, in LC-ωPBE, which has no exact exchange at short range and 100% at long range, on PBE."], "values": {"band_gap_by_LC-ωPBE_in_eV": 8.56}, "structure": {"cell": {"a": 3.877, "c": 6.091}, "sites": [["Ce", "2d", "1/3", "2/3", 0.2458], ["O", "1a", 0, 0, 0], ["O", "2d", "1/3", "2/3", 0.6457]], "relaxed_in": "r²SCAN+U (U = 1 eV on Ce)", "starting_structure": "a calculated one from the Materials Project"}, "notes_on_the_results": {"notes": ["Band gap (LC-ωPBE): 8.56 eV, indirect, from Γ to K. The least direct gap is 8.67 eV, at K. r²SCAN+U's own gap is 1.33 eV, and direct.", "Moments in LC-ωPBE: Ce 0.93 (0.92 before) μB, with a net moment of 0.00 μB per formula unit."]}, "run_times": {"this_calculation": ["LC-ωPBE single point (5 atoms, 108 k-points, spin-polarised): 36 s on 16 vCPUs (AMD EPYC).", "The DFT code, double-range-separated hybrid single point with band energies (5 atoms, 108 k-points, bands at 2 k-points, spin-polarised): 41 s on 16 vCPUs (AMD EPYC).", "Together these used 21 vCPU-minutes."]}}